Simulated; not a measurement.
{"formula": "CdZnO2", "space_group": "Cmc2_1", "property": "a calculation that gave no result", "of": {"calculation": "the electrons' response", "settings": {"functional": "hse06"}}, "method": {"name": "the electrons' response in HSE06, for the crystal as relaxed in r²SCAN", "program": "dft"}, "notes": ["The remaining notes are on the crystal's structure and ground state.", "The gap of an oxide of Zn, Cd, In or tetravalent Sn in r²SCAN is often half the real one."], "caution": "The crystal's structure or ground state is in some doubt; see the notes after the results.", "structure": {"cell": {"a": 3.14, "b": 12.606, "c": 5.212}, "sites": [["Cd", "4a", 0, 0.0574, 0], ["Zn", "4a", 0, 0.3102, 0.0105], ["O", "4a", 0, 0.1972, 0.7433], ["O", "4a", 0, 0.4431, 0.8145]], "relaxed_in": "r²SCAN", "starting_structure": "a calculated one from the Alexandria database"}, "ground_state": {"method": "r²SCAN", "program": "dft", "energy_above_hull_meV_per_atom": 70, "magnetic_order": "none"}, "notes_on_the_results": {"notes": ["It was stopped before it finished.", "The remaining notes are on the crystal's structure and ground state.", "Another structure of this formula, one from Alexandria in space group Pna2_1, lies 29 meV per atom below the crystal."]}, "run_times": {"this_calculation": ["HSE06 single point (8 atoms, 120 k-points): 25 s on 16 vCPUs (AMD EPYC).", "HSE06 DFPT permittivity and Born charges with their ground state, unfinished (8 atoms, 120 k-points): 5.0 h on 16 vCPUs (Intel Xeon).", "Together these used 80 vCPU-hours."]}}